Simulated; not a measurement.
{"formula": "Ti10BBi6", "space_group": "P-31m", "property": "electric field gradients and quadrupole couplings", "method": {"name": "r²SCAN", "program": "dft", "known_error": "In our tests on 74 crystals, none a known magnet or with a U, 83 quadrupole couplings lay typically 10% from the measured ones, but small ones can be far off, and in four salts with nearly degenerate d orbitals Fe's Mössbauer splittings were mostly 1.6 to 3 times too large."}, "notes": ["The gradients are for atoms at rest. Vzz is the tensor's principal value of largest size. A coupling is the size of eQVzz/h, for the isotope's tabulated quadrupole moment Q (Stone, IAEA, INDC(NDS)-0833, 2021, and for Bi arXiv:2503.19488). A site's number counts its element's sites in the structure's order. The gradients are calculated with harder PAW data than usual, which can change the gradients at elements other than Bi by about a tenth.", "Spin–orbit coupling is left out, which can move the gradients at and beside Bi. In our tests it moved some heavy elements' by next to nothing, and Bi's in Bi₂Se₃ by over half.", "The gradients are those of the magnetic state, whose order, uneven filling of the orbitals or slight distortion can give a site a gradient or an asymmetry that the structure's symmetry forbids. Where it makes a site's atoms differ, the largest is given. An NQR line leaves out the hyperfine field of that order, which would split it.", "The remaining notes are on the crystal's structure and ground state.", "r²SCAN can give a metal moments that are too large, or that the real one lacks, and can choose the wrong order."], "caution": "Some of these results are doubtful; see the notes after them.", "structure": {"cell": {"a": 8.221, "c": 5.596}, "sites": [["Ti", "2c", "1/3", "2/3", 0], ["Ti", "2d", "1/3", "2/3", 0.5], ["Ti", "6k", 0.2236, 0, 0.2324], ["B", "1a", 0, 0, 0], ["Bi", "6k", 0.3931, 0, 0.7456]], "relaxed_in": "r²SCAN", "starting_structure": "a calculated one from the Alexandria database"}, "values": {"sites": {"Ti1": {"Vzz_1e21_V_per_m2": -3.39, "asymmetry": 0.0, "isotope": "49Ti", "quadrupole_coupling_size_MHz": 20.2, "highest_NQR_line_MHz": 4.34}, "Ti2": {"Vzz_1e21_V_per_m2": -3.35, "asymmetry": 0.0, "isotope": "49Ti", "quadrupole_coupling_size_MHz": 20.0, "highest_NQR_line_MHz": 4.28}, "Ti3": {"Vzz_1e21_V_per_m2": -2.5, "asymmetry": 0.49, "isotope": "49Ti", "quadrupole_coupling_size_MHz": 14.9, "highest_NQR_line_MHz": 3.12}, "B": {"Vzz_1e21_V_per_m2": -0.21, "asymmetry": 0.0, "isotope": "11B", "quadrupole_coupling_size_MHz": 0.211, "highest_NQR_line_MHz": 0.105}, "Bi": {"Vzz_1e21_V_per_m2": -32.6, "asymmetry": 0.82, "Vzz_axis": "at right angles to c", "isotope": "209Bi", "quadrupole_coupling_size_MHz": 332, "highest_NQR_line_MHz": 52.2}}}, "ground_state": {"method": "r²SCAN", "program": "dft", "energy_above_hull_meV_per_atom": 64, "magnetic_order": "ferrimagnetic"}, "notes_on_the_results": {"notes": ["By Löwdin's projections, Bi's p orbital along the axis of Vzz holds 1.34 electrons, and the two across it 1.23 each on average. These counts move charge from anions to cations, so they compare only between sites with like neighbours, and to about 0.03 electron. In our tests an imbalance of under 0.2 electron followed the gradient poorly.", "At Ti1, Ti2, Ti3 and B, a coarser mesh of k-points may change the gradient by up to a quarter, or by 0.04 × 10²¹ V/m² where it is small.", "Where the asymmetry is near 1, Vzz's sign and axis say little."]}, "run_times": {"this_property": ["r²SCAN single point with electric field gradients, 2 runs (17 atoms, spin-polarised, 800 eV cutoff): 2.2 min (324 k-points) and 5.2 min (768 k-points) on 16 vCPUs (AMD EPYC).", "r²SCAN single point (17 atoms, 324 k-points, spin-polarised): 86 s on 16 vCPUs (AMD EPYC).", "Together these used 2.4 vCPU-hours."]}}